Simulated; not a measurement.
{"property": "XPS core-level shifts at a defect", "host": "bixbyite Y₂O₃", "formula": "Y2O3", "space_group": "Ia-3", "defect": "Al on a site of Y next to Zr on a site of Y", "symbol": "Al_Y–Zr_Y(+1)", "charge": 1, "series": ["Core-level shifts of Zr in bixbyite Y₂O₃", "Core-level shifts of Al in bixbyite Y₂O₃", "Core-level shifts of the host's atoms around a guest on a site of Y next to Zr on a site of Y in bixbyite Y₂O₃"], "method": "Every value is calculated by DFT, and not measured, in the plane-wave PAW program VASP 6.6.1. The cell has 160 sites, on a lattice from r²SCAN in our DFT code, with one mean-value k-point, a cutoff of 410 eV and the PAW files Al_GW, O, Y_sv and Zr_sv. The start is the lowest state of this charge in an earlier search of many sites, shapes and spins, in r²SCAN and HSE06. Its relaxation is in the meta-GGA r²SCAN, as a closed shell. That state's bonds, charges and core levels are used to choose at most three atoms, within 5.5 Å of the defect. On that structure, r²SCAN, the screened hybrid HSE06 and the GGA PBEsol give each one's binding energy as the difference of two total energies (ΔSCF), without and with a whole core hole. Its electron leaves the cell, the valence electrons relax, and the atoms and the other core electrons are held. The hole has no spin, and there is no spin–orbit coupling. Such an energy holds a constant of the PAW file, so only its shift is given, from a reference in the same supercell. Our own code aligns each cell with the perfect one by its far atoms' core levels, and takes out the potential of a charged defect's images, as Kumagai and Oba's point charges (Phys. Rev. B 89, 195205) in the crystal's calculated static permittivity. Bader charges are from critic2, with the smooth valence density summed in the whole density's basins, so they can differ from all-electron ones. The warm-ups start from neutral atoms' density, which in a charged cell draws a harmless warning from VASP's mixer (BRMIX).", "definitions": "A positive shift is to a higher binding energy. It's that between two peaks of one sample, with one Fermi level, in the limit of few defects. A defect that moves the Fermi level also moves all the peaks together, which isn't counted. A charged defect's own potential is counted, with no screening by free carriers or by a nearby defect of the other sign. The initial-state part is from the Kohn–Sham core level in the ground state, and the screening part is the rest, which is negative where the electrons screen the hole better than at the reference. The final state is the one that an SCF with a closed shell reached, and there are no satellites, widths or intensities. Few atoms lie beside a dilute defect, so a shift doesn't show that its peak could be seen. A small v is a vacancy.", "lab_check": "This method missed its lab check, whose mark was a mean miss of 25%. On 36 shifts of a host's atom with one or two known bonds changed, r²SCAN's mean miss was 0.63 eV, or 56% of the measured shifts' mean size (59% in HSE06 and 52% in PBEsol). Of the 34 that were measured at 0.3 eV or more, it gave 33 the right sign and 1 almost no shift, but it gave the smaller shift of Si–H in silicon the wrong sign. All are lines of O, C, Si, Ge or As, so no metal's line was checked, and none was measured at a lone defect in a bulk crystal. They are of the same bond at a surface, at an interface or in a film, where its strain, screening and charge differ. Our shift was too large in 13 of the 14 where our defect was charged (mostly O–H), and too small in 15 of the 22 where it was neutral. On 6 shifts between two forms of a guest, mostly in heavily doped or implanted samples, r²SCAN's mean miss was 2.55 eV (89%), with every sign right. Most of that miss is from two shifts in SiO₂ between forms of opposite charge, which it made about 2.5 times too large.", "known_error": "In our tests in r²SCAN, a cell about twice as large moved 35 shifts at 16 charged defects by a mean 0.02 eV (1.5% of their mean size) and at most 0.08, and 12 shifts at 6 neutral ones by a mean 0.04 eV (6%) and at most 0.15, at a deep defect in silicon. A cutoff of 600 eV with harder PAW files for the light elements moved 20 shifts by a mean 0.01 eV (0.7%). Like atoms' core levels in the perfect cells differ by up to 0.04 eV, and mostly by under 0.01, so a shift of under 0.1 eV means little. Searching 61 defects again, with three times the random moves, found a lower state at 7 of their 183 stable charges (4%).", "notes": ["In our tests on a few gas molecules, the frozen core of this PAW file for Al put two Al 2p shifts a mean 0.15 eV (12%) off all-electron ΔSCF's in PySCF."], "lines": [{"line": "Zr 3d", "atom": "Zr1", "which": "the defect's own Zr", "neighbours_in_r²SCAN": "6 O at 2.02 to 2.21 Å", "Bader_charge_in_r²SCAN_e": 2.62, "against": "the line of Zr_Y(+1) in the same crystal", "shift_eV": {"r²SCAN": -0.43, "HSE06": -0.45, "PBEsol": -0.42}, "agreement_between_methods": "The three methods agree on the sign. They span 0.03 eV, or 7% of their mean size.", "parts_in_r²SCAN_eV": {"initial_state": -0.48, "screening": 0.05}, "alignment_and_images_included_in_r²SCAN_eV": -0.04, "reference_sites_in_r²SCAN": [{"neighbours": "6 O at 2.11 to 2.21 Å", "Bader_charge_e": 2.61}]}, {"line": "Al 2p", "atom": "Al2", "which": "the defect's own Al", "neighbours_in_r²SCAN": "4 O at 1.81 to 1.91 Å", "Bader_charge_in_r²SCAN_e": 2.47, "against": "the line of Al_Y(0) in the same crystal", "shift_eV": {"r²SCAN": 0.41, "HSE06": 0.43, "PBEsol": 0.39}, "agreement_between_methods": "The three methods agree on the sign. They span 0.04 eV, or 10% of their mean size.", "parts_in_r²SCAN_eV": {"initial_state": 0.4, "screening": 0.01}, "alignment_and_images_included_in_r²SCAN_eV": 0.25, "reference_sites_in_r²SCAN": [{"neighbours": "4 O at 1.85 to 1.89 Å", "Bader_charge_e": 2.48}]}, {"line": "O 1s", "atom": "O8", "which": "the O whose bonds the defect changes most, or one of several such, which is on or near a site of its own, 2.1 Å from the nearest part of the defect", "neighbours_in_r²SCAN": "1 Zr at 2.05 Å and 2 Y at 2.22 to 2.26 Å", "Bader_charge_in_r²SCAN_e": -1.4, "against": "the line of O in the perfect crystal", "shift_eV": {"r²SCAN": 0.07, "HSE06": 0.06, "PBEsol": 0.06}, "agreement_between_methods": "The three methods agree that it's within 0.1 eV of zero. They span 0.01 eV.", "parts_in_r²SCAN_eV": {"initial_state": 0.17, "screening": -0.1}, "alignment_and_images_included_in_r²SCAN_eV": 0.24, "reference_sites_in_r²SCAN": [{"neighbours": "4 Y at 2.25 to 2.33 Å", "Bader_charge_e": -1.47}]}], "structure_in_r²SCAN": {"shape": "One Zr lies on a 6-fold site of Y, with 6 O at 2.02 to 2.21 Å. One Al lies 0.52 Å from a 6-fold site of Y, with 4 O at 1.81 to 1.91 Å. Those two atoms are 4.04 Å apart. The site of Y that holds Zr is of kind 1 of 2, which has 6 O at 2.28 Å in the perfect crystal. The site of Y that holds Al is of kind 2 of 2, which has 6 O at 2.25 to 2.33 Å in the perfect crystal.", "largest_force_eV_per_Å": 0.03, "triplet_above_the_closed_shell_at_this_structure_and_k_point_eV": 4.83, "nearest_and_most_shifted_atoms": {"columns": "atom, x, y and z (Å from the defect's middle), Bader charge (e), and initial-state shift (eV; Al 2p, O 1s, Y 3d and Zr 3d) from its own site in the perfect crystal, or for one of the defect's own atoms from its reference", "rows": ["Zr1 -1.293 0.037 1.549 +2.62 -0.48", "Al2 1.293 -0.037 -1.549 +2.47 +0.40", "O3 2.632 0.928 -2.291 -1.55 +0.44", "O4 0.435 -1.295 -2.544 -1.57 +0.49", "O5 2.310 -0.853 -0.229 -1.57 +0.48", "O6 0.032 1.284 -2.106 -1.55 +0.52", "O7 -0.011 1.455 0.902 -1.39 +0.08", "O8 -0.544 -1.443 0.336 -1.40 +0.17", "O9 -2.631 0.951 0.142 -1.44 +0.48", "O10 0.027 -0.907 2.985 -1.44 +0.42", "O11 -2.291 1.456 2.911 -1.45 +0.31", "O12 -2.742 -1.308 2.549 -1.45 +0.31", "Y13 1.405 2.312 -3.750 +2.20 +0.35", "Y14 -1.246 0.010 -3.713 +2.22 +0.61", "Y15 -1.218 2.590 -0.681 +2.21 +0.43", "Y16 1.275 -2.195 1.450 +2.21 +0.38", "Y17 3.963 0.092 1.497 +2.21 +0.43"]}, "references": {"Al_Y(0)": "One Al lies on a 6-fold site of Y, with 4 O at 1.85 to 1.89 Å. The site of Y that holds Al is of kind 2 of 2, which has 6 O at 2.25 to 2.33 Å in the perfect crystal.", "Zr_Y(+1)": "One Zr lies on a 6-fold site of Y, with 6 O at 2.11 to 2.21 Å. The site of Y that holds Zr is of kind 2 of 2, which has 6 O at 2.25 to 2.33 Å in the perfect crystal."}, "primitive_cell_Å": ["5.3045 5.3045 5.3045", "5.3045 -5.3045 -5.3045", "-5.3045 5.3045 -5.3045"], "supercell_matrix": [[-1, 1, 0], [0, -1, 1], [1, 2, 1]], "nearest_image_Å": 15}, "run_times": ["r²SCAN relaxation in VASP, with core levels and a triplet's single point, 3 runs (160 atoms): 1,080 to 1,821 s each on 16 vCPUs (AMD EPYC, Intel Xeon).", "r²SCAN relaxation of the perfect cell in VASP, with core levels and Bader charges (160 atoms): 566 s on 16 vCPUs (AMD EPYC).", "r²SCAN single point in VASP, and its Bader charges in critic2, 4 runs (160 atoms): 478 to 779 s each on 16 vCPUs (AMD EPYC, Intel Xeon).", "r²SCAN single points without a core hole and with each, in VASP, from a semilocal warm-up, 4 runs (160 atoms): 532 to 2,294 s each on 16 vCPUs (AMD EPYC, Intel Xeon).", "HSE06 single point without a core hole, in VASP, from a semilocal warm-up, 4 runs (160 atoms): 2,674 to 4,765 s each on 16 vCPUs (AMD EPYC).", "HSE06 single point with a core hole, in VASP, from a semilocal warm-up, 6 runs (160 atoms): 2,608 to 4,084 s each on 16 vCPUs (AMD EPYC, Intel Xeon).", "PBEsol single points without a core hole and with each, in VASP, from a semilocal warm-up, 4 runs (160 atoms): 437 to 1,906 s each on 16 vCPUs (AMD EPYC, Intel Xeon).", "PBEsol single point without a core hole, in VASP, from a semilocal warm-up (160 atoms): 256 s on 16 vCPUs (AMD EPYC)."]}